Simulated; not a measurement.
{"formula": "TiFe4Pd", "space_group": "F-43m", "property": "electric field gradients and quadrupole couplings", "method": {"name": "r²SCAN", "program": "dft", "known_error": "In our tests on 74 crystals, none a known magnet or with a U, 83 quadrupole couplings lay typically 10% from the measured ones, but small ones can be far off, and in four salts with nearly degenerate d orbitals Fe's Mössbauer splittings were mostly 1.6 to 3 times too large."}, "notes": ["The gradients are for atoms at rest. Vzz is the tensor's principal value of largest size.", "The gradients are those of the magnetic state, whose order, uneven filling of the orbitals or slight distortion can give a site a gradient or an asymmetry that the structure's symmetry forbids. Where it makes a site's atoms differ, the largest is given.", "The remaining notes are on the crystal's structure and ground state.", "r²SCAN puts the magnetic metals Cr, Fe and Co too low in energy beside many of their compounds, so one that has been made can seem unstable, most of all where that element is among its competing phases.", "r²SCAN can give a metal moments that are too large, or that the real one lacks, and can choose the wrong order."], "values": {"sites": {"Ti": {"Vzz_1e21_V_per_m2": 0.0}, "Fe": {"Vzz_1e21_V_per_m2": -5.94, "asymmetry": 0.0, "Vzz_axis": "along ⟨111⟩"}, "Pd": {"Vzz_1e21_V_per_m2": 0.0}}}, "structure": {"cell": {"a": 6.808}, "sites": [["Ti", "4a", 0, 0, 0], ["Fe", "16e", 0.6255, 0.6255, 0.6255], ["Pd", "4c", 0.25, 0.25, 0.25]], "relaxed_in": "r²SCAN", "starting_structure": "a calculated one from the Alexandria database"}, "ground_state": {"method": "r²SCAN", "program": "dft", "energy_above_hull_meV_per_atom": 93, "magnetic_order": "ferrimagnetic"}, "notes_on_the_results": {"notes": ["Among the atoms of Fe, Vzz lies along 4 different directions.", "By Löwdin's projections, Fe's d orbitals hold 6.77 electrons, and dxy + dx²−y² − (dxz + dyz)/2 − dz² is −0.10, with z along the axis of Vzz. These counts move charge from anions to cations, so they compare only between sites with like neighbours, and to about 0.03 electron. A positive imbalance makes Vzz more positive, but uneven p orbitals, which aren't counted, often outweigh it."]}, "run_times": {"this_property": ["r²SCAN single point with electric field gradients (6 atoms, 17×17×17 k-mesh, spin-polarised): 26 s on 16 vCPUs (AMD EPYC).", "r²SCAN single point with electric field gradients (6 atoms, 13×13×13 k-mesh, spin-polarised): 48 s on 4 vCPUs (AMD EPYC).", "r²SCAN single point (6 atoms, 10×10×10 k-mesh, spin-polarised): 33 s on 4 vCPUs (AMD EPYC).", "Together these used 12 vCPU-minutes."]}}